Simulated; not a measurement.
{"formula": "Ba2BiAmO6", "space_group": "C2/m", "property": "magnetic ordering temperature, exchange couplings and magnons", "method": {"name": "r²SCAN linear response, with a classical Monte Carlo", "program": "The DFT code and UppASD 6.0.2", "known_error": "Our tests had too few crystals with such spins to give its error."}, "notes": ["The spins are turned slightly, with all the electrons free to relax, and the energy is mapped on E = −Σ J e·e over pairs of unit vectors, so a positive J favours parallel spins.", "The response is on a k-mesh of 96 points, with 212 empty bands and a smearing of 0.05 eV.", "The Curie–Weiss temperature is much rougher than an ordering temperature, and can have the wrong sign where couplings compete.", "With the same couplings, quantum spins S would have mean-field and Curie–Weiss temperatures (S + 1)/S times as large as these classical ones.", "The remaining notes are on the crystal's structure and ground state.", "Nearly all the compounds of Am from which the hull is built are copies of like elements' compounds, so a missing competing phase is likelier than usual.", "A partly filled 5f shell has several states in r²SCAN, and a calculation can end in one that is up to 0.1 eV per atom above the lowest, with another gap and another ranking of the magnetic orders. An order of the 5f electrons can distort a crystal far more here than it really does: in our tests it strained a cubic one by 3.5%. In our tests against measurement, r²SCAN bound trivalent americium too weakly, by about 0.8 eV for each Am atom, and tetravalent by 0.4. So it can make americium divalent where it really isn't.", "The ground state's moments on americium are the spins alone, without the orbital moments that spin–orbit coupling brings. In trivalent americium, the usual kind, the orbital moment cancels the spin, so americium may really have no moment.", "r²SCAN puts the filled 5f levels of americium too high and the empty ones too low, so the real gap may be much wider than r²SCAN's, as it was by 1.5 to 2 eV in our tests of three dioxides.", "r²SCAN can choose the wrong magnetic order, or give one to a crystal that really has none."], "caution": "Some of these results are doubtful; see the notes after them.", "structure": {"cell": {"a": 10.697, "b": 6.17, "c": 6.234, "beta": 125.48}, "sites": [["Ba", "4i", 0.2498, 0, 0.7423], ["Bi", "2a", 0, 0, 0], ["Am", "2d", 0, 0.5, 0.5], ["O", "4i", 0.2593, 0, 0.1848], ["O", "8j", 0.0418, 0.2573, 0.3011]], "relaxed_in": "r²SCAN", "starting_structure": "a guess, made by putting other elements into another crystal's structure, with its cell estimated from like compounds, by learned potentials and a fit to DFT's volumes"}, "values": {"neel_temperature_K": null}, "ground_state": {"method": "r²SCAN", "program": "dft", "energy_above_hull_meV_per_atom": 0, "magnetic_order": "antiferromagnetic"}, "notes_on_the_results": {"notes": ["Because of the f moments of Am, none of the figures below is given as a value.", "In this calculation it is an insulator. Its spins are Am 4.25 μB, with what they induce around them. Spin–orbit coupling is left out, and the functional describes the f moments of Am badly, so what follows may be far from the truth.", "The chief couplings in meV, each with the first atom's number of such neighbours and how their spins lie: Am–Am −3.75 to −2.50 (10 at 6.18 Å, 40% opposed), −4.29 (2 at 6.23 Å, opposed), −6.79 (2 at 8.71 Å, opposed), −7.55 (4 at 8.77 Å, opposed).", "All of one atom's couplings add up to: Am +42.9 meV. In such a sum each counts as positive where it favours this order. The model fades them out between 7 and 14 Å, and each sum is of the faded ones, though the chief couplings are given whole. In the model, parallel spins lie 61 meV per spin above this order, with the structure held.", "In the model this order is stable against every small turn, so no spiral, canting or other order lies lower.", "In a classical Monte Carlo (UppASD) it orders at 130 K, against 166 K in mean field. The order's stiffness depends on distant couplings, which fade out of the model between 7 and 14 Å, so the Monte Carlo's figure is rough. The Curie–Weiss temperature is −305 K for these classical spins.", "Magnons, by UppASD's linear spin-wave theory without anisotropy: their band is 29 meV wide, and long waves travel at 22 km/s in the fastest direction and 15 in the slowest. But the long waves depend too much on distant couplings for that to be given as a value.", "In our tests this response put near neighbours' couplings up to about 4 meV too far in favour of the order that it started from. With couplings as weak as these, that can decide whether the order is stable, and raise its temperature and its magnons' energies and speeds.", "The remaining notes are on the crystal's structure and ground state.", "The crystal's relaxation began in space group R-3 with 10 atoms in the primitive cell, and didn't keep that symmetry."]}, "run_times": {"this_property": ["r²SCAN single point (20 atoms, 60 k-points, spin-polarised, light settings): 41 s on 16 vCPUs (Intel Xeon).", "r²SCAN single point with exchange couplings (20 atoms, 96 k-points, spin-polarised): 13 min on 16 vCPUs (Intel Xeon).", "UppASD, classical Heisenberg Monte Carlo temperature scan with the model's ground state and spin waves (2 spins and 78 couplings per cell, supercells of some thousands of spins): 24 s on 16 vCPUs (AMD EPYC).", "Together these used 3.7 vCPU-hours."]}}